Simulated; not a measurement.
{"formula": "Al7BN8", "space_group": "Cm", "property": "point defect", "of": {"defect": "Mg on Al's site", "site": ["Al", "4b", 0.3422, 0.2446, 0.1726]}, "method": {"name": "r²SCAN supercell at one k-point, searched from several starting structures in PBEsol, corrected for its size, and set against HSE06's band edges, with the energies of the states that are stable or nearly so from a larger supercell of 240 atoms", "program": "VASP 6.6.1, with our DFT code for the band edges and the permittivity, and pydefect 0.10.1 for the correction", "known_error": "Twenty-four acceptors' levels were 0.26 eV from measured ones on average, and mostly too deep; formation energies were 0.5 eV off for Schottky and Frenkel pairs, nearly all in halides, and a like calculation of neutral oxygen vacancies was 0.8 eV off; those tests had no larger supercell, with which 21 acceptors' error fell from 0.22 to 0.16 eV."}, "notes": ["The remaining notes are on the crystal's structure and ground state.", "The gap in r²SCAN is typically 20 to 30% too narrow, by our tests."], "caution": "Some of these results are doubtful; see the notes after them.", "structure": {"cell": {"a": 9.765, "b": 6.091, "c": 7.182, "beta": 132.7}, "sites": [["Al", "2a", 0, 0, 0], ["Al", "2a", 0.0951, 0, 0.6771], ["Al", "2a", 0.5158, 0, 0.004], ["Al", "4b", 0.2637, 0.2519, 0.5113], ["Al", "4b", 0.3422, 0.2446, 0.1726], ["B", "2a", 0.5887, 0, 0.6741], ["N", "2a", 0.3235, 0, 0.0039], ["N", "2a", 0.4203, 0, 0.6709], ["N", "2a", 0.7938, 0, 0.9766], ["N", "2a", 0.9055, 0, 0.6749], ["N", "4b", 0.0727, 0.2707, 0.5221], ["N", "4b", 0.1504, 0.2458, 0.1743]], "relaxed_in": "r²SCAN", "starting_structure": "an ordered model of a disordered alloy, made by putting other elements into a structure from the Materials Project or the Crystallography Open Database and relaxing it with the learned potential PET-OMat"}, "values": {"host_band_gap_eV": 5.09, "stable_charges": [2, -1], "further_charges_may_be_stable": true, "transition_levels": [{"charges": "+2/-1", "above_valence_band_eV": 1.13, "below_conduction_band_eV": 3.95}], "formation_energy_with_fermi_level_at_valence_band_top_eV": {"+3": -0.41, "+2": -0.41, "+1": 0.73, "-1": 2.99}, "formation_energy_with_fermi_level_in_mid_gap_eV": 0.45, "growth_for_these_energies": {"favours_the_defect": "most", "chemical_potentials_from_elements_at_0_K_eV": {"Mg": -0.85, "Al": -2.23}, "in_equilibrium_with": ["the phases into which the crystal would decompose, in its place", "N₂ gas at 1000 K and 1 bar", "solid BN from the Materials Project", "solid Mg₃N₂ from the Materials Project"]}, "unpaired_electrons": {"+2": 1, "-1": 0}}, "ground_state": {"method": "r²SCAN", "program": "our DFT code", "energy_above_hull_meV_per_atom": 136, "magnetic_order": "none"}, "notes_on_the_results": {"notes": ["Charges from +3 to −1 were calculated, in a supercell of 96 atoms whose images lie 9.8 Å apart. There, at one mean-value k-point, away from Γ, VASP relaxed 99 defect structures with PBEsol, and then, with r²SCAN, the best at each charge that the defect held. A relaxation stops, often at its first step in the second functional, once it is predicted to gain under 4 meV more in the first or 8 meV in the second, and that gain is counted. One that runs out of steps may have up to 50 meV left. The size correction (after Kumagai and Oba) uses a static permittivity of 8.9 to 9.6 by axis. Each of three sites of Al had its own search through the charges. The numbers here are for the site Al5, on which the defect costs least in r²SCAN, to within 0.05 eV, at a charge of +1. Of the five sites that Al has, only three were calculated.", "Aligned by the mean electrostatic potential, HSE06's valence-band top lies 0.67 eV below r²SCAN's, and its conduction-band bottom 0.06 eV above r²SCAN's, whose gap is 4.35 eV with the supercell's settings. Unless it is said below, a deep level stays put while those edges move, so its depth changes by that edge's shift.", "With r²SCAN, VASP also relaxed the states that are stable or nearly so in a larger supercell, of 240 atoms whose images lie 14.4 Å apart, and corrected them likewise. That changed their energies by −0.02 eV at +3, +0.05 eV at +2, +0.08 eV at +1, −0.01 eV at 0, 0.00 eV at 0 with the hole trapped and −0.02 eV at −1. The results include those changes, while the structures, the relaxation that follows a capture and any other state's energy are the first cell's. Counting from the valence-band top, the first cell alone gave (+2/+1) at 1.11 eV; (+1/−1) at 1.18 eV.", "The level (+2/−1) takes more than one electron at once, but there the charge +1 lies 0.01 eV higher and 0 lies 0.09 eV higher with its hole self-trapped (and its self-interaction taken out), so near that a negative U isn't shown.", "At a charge of −1, it has 4 N at 1.98 to 2.07 Å, where Al had 4 N at 1.85 to 1.93 Å. At a charge of +2, with one unpaired electron and 80% of the atoms' spin on two N, it has 4 N at 1.91 to 2.04 Å, where Al had 4 N at 1.85 to 1.93 Å, and lies 0.3 Å off the site, and 2 N atoms have moved 1.2 Å off their sites.", "These energies put the crystal 136 meV per atom above its competing phases of other formulas, so it is taken as level with them, which narrows the chemical potentials' range or fixes them.", "The following capture's numbers are only for information, and aren't settled, since one of its two states is never stable. At a charge of 0 the defect can capture an electron from the conduction-band bottom, which frees 4.05 eV. The atoms then move, by 1.0 amu^½ Å in mass-weighted distance, and give 0.77 eV to phonons, so the emission peaks at 3.27 eV. Of that relaxation, 0.22 eV is the correction for the cell's size, mostly for the ions' polarisation beyond it. The motion and its forces are only those within the cell. By the forces that set off that motion, the phonons' mean energy is 85 meV, and so the Huang–Rhys factor is 9.1. That makes the band 0.60 eV wide at half its height in the cold, and 0.63 eV at 300 K. The two states' parabolas cross 3.5 eV up, which is the classical barrier to capture without light. Any error in HSE06's gap passes into these energies. This capture is at the level (0/−1), 1.04 eV above the valence-band top and 4.05 eV below the conduction-band bottom. That isn't among the levels above, since the state at a charge of 0 misses being stable by 0.09 eV where it comes nearest. In that state the hole traps itself. 62% of its orbital is on one N, with 7% on another N nearby. The first N's bond to B, of 1.59 Å, lengthens by 0.05 Å, its 2 bonds to Al, of 1.88 Å, lengthen by 0.08 Å, and its bond to Mg, of 2.07 Å, lengthens by 0.15 Å.", "The levels on the other sites are only for information, and are from r²SCAN's energies in the first supercell, counted from HSE06's valence-band top. On Al4 it costs 0.28 eV more in mid-gap, and has (+2/0) unsettled at 0.37 eV; (0/−1) at 1.21 eV. On Al3 it costs 0.39 eV more in mid-gap, and has (0/−1) at 1.11 eV.", "With the Fermi level at the valence-band top, the formation energy is 1.95 eV at a charge of 0. By these runs that charge is never stable.", "N₂ is taken as no richer than at 1000 K and 1 bar, and all else is at 0 K. With the Fermi level less than 0.21 eV above the valence-band top, or less than 2.10 eV below the conduction-band bottom, its energy is below zero, so it would form until it had pushed the Fermi level back. No growth is in equilibrium with so unstable a crystal. Its own atoms' chemical potentials are on average 0.14 eV higher than those that are used, and one element's may be several times that, which would shift the formation energies, but not the levels.", "The size correction reaches 1.5 eV in the first supercell, so the energy at a charge of +3 is less sure. Only the nearest neighbours are listed, so longer bonds may be left out. An element's sites are numbered in the order in which the structure lists them. HSE06 often makes so wide a gap too narrow, by a few tenths of an eV or, in the widest, by over 2 eV, so levels may lie further from one edge or both than is given, and one just inside the true gap may be missed. The edges' error also passes into the formation energies of charged states, and of those with a shallow or localised carrier."]}, "run_times": {"this_property": ["Our DFT code, r²SCAN single point (16 atoms, 4×4×4 k-mesh): 10 s on 4 vCPUs (AMD EPYC).", "Our DFT code, HSE06 single point (16 atoms, 32 k-points): 18 s on 16 vCPUs (AMD EPYC).", "Our DFT code, r²SCAN single point with band energies (16 atoms, 108 k-points, bands at 4 k-points): 11 s on 4 vCPUs (AMD EPYC).", "Our DFT code, r²SCAN DFPT Γ-point phonons, permittivity and Born charges with their ground state (16 atoms, 4×4×4 k-mesh, further k-points of its own for the field's response): 24 s on 16 vCPUs (AMD EPYC).", "pydefect, finite-size charge corrections, 127 runs: 1 to 4 s each on 4 vCPUs, summing to 4.8 min.", "Its runs, timed or not, include those on the perfect crystal, and any on an element, but not those behind its hull of competing phases."]}}